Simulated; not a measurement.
{"formula": "Mn7SiO12", "space_group": "I4_1/acd", "property": "relaxed structure and ground state", "method": {"name": "PBE+U (U = 3.9 eV on Mn)", "program": "dft", "in_general": "The crystal is relaxed with density functional theory in a plane-wave PAW code, using PBE+U, with spin. That is PBE, a GGA functional, with Dudarev's U of 2.4 eV on V, 2.8 eV on Cr, 3.9 eV on Mn, 3.5 eV on Fe, 3.32 eV on Co, 6.2 eV on Ni, 4.38 eV on Mo and 6.2 eV on W. DFT starts from a learned potential's guess (PET-MAD or PET-OMat) where that lies near the starting structure, and from the starting structure too where the guess goes far. A few collinear magnetic orders are tried wherever a moment survives, and the relaxation keeps the starting symmetry unless such an order, or an order of the orbitals, lowers it. All this is at 0 K, for perfectly ordered crystals, without zero-point energy, spin–orbit coupling or long-range dispersion forces. Each U acts on the metal's d orbitals, made orthogonal to its neighbours' orbitals. The values are those that Wang et al. use (2021, Sci. Rep. 11, 15496), but we refitted V's, Cr's and Fe's to measured enthalpies, since theirs act on other orbitals and are too strong on these. With a U the d electrons can settle in several states. So where a magnetic ion's electrons have a choice of orbitals, or a magnet has little or no gap, the DFT code searches for the lowest state within the cell. Where its orbitals have less symmetry than the crystal, the atoms are free to follow.", "caveats": ["The reference energies of O₂, F₂, Cl₂ and each metal with a U, and most values of U, were fitted to measured formation enthalpies, which may have included this crystal's."]}, "caution": "Some of these results are doubtful; see the notes after them.", "structure": {"origin_choice": 2, "cell": {"a": 9.604, "c": 19.027}, "sites": [["Mn", "8b", 0, 0.25, 0.125], ["Mn", "16c", 0, 0, 0], ["Mn", "16e", 0.0331, 0, 0.25], ["Mn", "16f", 0.2334, 0.4834, 0.125], ["Si", "8a", 0, 0.25, 0.375], ["O", "32g", 0.0801, 0.1363, 0.9247], ["O", "32g", 0.1063, 0.1029, 0.6952], ["O", "32g", 0.143, 0.0759, 0.0571]], "relaxed_in": "PBE+U (U = 3.9 eV on Mn)", "starting_structure": "a measured one from the Crystallography Open Database", "before_relaxation": {"space_group": "I4_1/acd", "origin_choice": 2, "cell": {"a": 9.427, "c": 18.695}, "sites": [["Mn", "8b", 0, 0.25, 0.125], ["Mn", "16c", 0, 0, 0], ["Mn", "16e", 0.0337, 0, 0.25], ["Mn", "16f", 0.2326, 0.4826, 0.125], ["Si", "8a", 0, 0.25, 0.375], ["O", "32g", 0.078, 0.134, 0.9254], ["O", "32g", 0.105, 0.1003, 0.6961], ["O", "32g", 0.1452, 0.0734, 0.0568]]}}, "values": {"volume_Å3_per_atom": 10.97, "density_g_per_cm3": 4.58, "formation_energy_eV_per_atom": -2.17, "band_gap_eV": 0.45, "least_direct_gap_eV": 0.47, "magnetic_order": "ferromagnetic", "net_spin_moment_μB_per_formula_unit": 29.0, "largest_atomic_spin_moment_μB": 4.22}, "measured": ["Measured at an unlisted temperature: a = 9.427 Å and c = 18.695 Å (Miletich et al., Physics and Chemistry of Minerals, 1998; COD 9006542). The relaxed volume is 5.6% larger. In the measured cell, the relaxed fractional coordinates put every atom within 0.04 Å of its measured place."], "notes_on_the_results": {"notes": ["Relaxed Mn₇SiO₁₂: space group I4_1/acd, 80 atoms in the primitive cell, 10.97 Å³ per atom, 4.58 g/cm³", "Neighbours: Mn1 has 8 O (4 at 2.20 and 4 at 2.52 Å) [distorted MnO₈ cube]. Mn2 has 6 O (2 at 1.90, 2 at 2.09 and 2 at 2.23 Å) [MnO₆ octahedron, uneven bonds, angles 80 to 100°]. Mn3 and Mn4 have 6 O (4 at 1.96 to 2.02 and 2 at 2.28 to 2.31 Å). Si has 4 O at 1.64 Å [SiO₄ tetrahedron]. O1 has 1 Si at 1.64 Å and 3 Mn (1 at 2.09, 1 at 2.28 and 1 at 2.31 Å). O2 has 4 Mn at 1.96 to 2.23 Å. O3 has 4 Mn (3 at 1.90 to 2.02 and 1 at 2.52 Å). The shortest Mn–Mn distance is 3.17 Å and Mn–Si 3.38 Å.", "Formation energy: −2.170 eV per atom, from Mn's fitted energy, Si (space group Fd-3m) and O₂'s fitted energy.", "Magnetism: ferromagnetic, with a net moment of 29.00 μB per formula unit (μ₀M = 1.541 T). The moments within atomic spheres, whose radii are about 0.4 of each atom's shortest bond and so grow with it, are Mn1 4.22, Mn2 3.42, Mn3 3.55, Mn4 3.52, O1 0.06, O2 −0.08, O3 −0.12 μB.", "This is the lowest state found from 16 collinear starts. On the structure relaxed from parallel spins, rougher runs with fewer k-points give the states these energies in meV per Mn, by the share of pairs that are opposed: parallel, 0; all of Mn1–Mn4 at 3.17 Å, none of Mn2–Mn3 at 3.18 Å and none of Mn2–Mn4 at 3.27 Å, +28; half of Mn1–Mn4 at 3.17 Å, half of Mn2–Mn3 at 3.18 Å and 1/4 of Mn2–Mn4 at 3.27 Å, +33. With each relaxed and with the full k-points, the best other state lies 23 meV per Mn higher. The list leaves out further states, from +40 up.", "Occupations of the d shells' natural orbitals, out of 1 for each spin, with U = 3.9 eV on Mn: Mn1, majority 1.00 × 2, 0.99, 0.98, 0.95 and minority 0.10, 0.06, 0.04, 0.03, 0.02; Mn2, majority 1.00, 0.99 × 3, 0.55 and minority 0.22, 0.12, 0.07, 0.06, 0.03; Mn3, majority 1.00, 0.99 × 2, 0.98, 0.60 and minority 0.21, 0.11, 0.07, 0.05, 0.04; Mn4, majority 0.99 × 3, 0.98, 0.57 and minority 0.22, 0.12, 0.07, 0.04 × 2.", "These electrons may settle in several states, and this is the lowest that a search found in this cell.", "Band gap (PBE+U): 0.45 eV, indirect, from the zone-boundary point k = (0, 0, 1) to the zone-boundary point k = (0.5, 0.5, 0). Both edges belong to the majority spin. The least direct gap within one spin is 0.47 eV, at a point near k = (0.45, 0.45, 0). Here k is in the reciprocal axes of the conventional cell."]}, "run_times": {"this_calculation": ["The learned potential PET-OMat, first guess at the structure, which DFT may not use (80 atoms): 14 s on 4 vCPUs (AMD EPYC).", "PBE+U single point, 22 runs (spin-polarised): from 14 s (80 atoms, 16 k-points, light settings) to 3.2 min (160 atoms, 16 k-points, light settings) on 16 vCPUs, summing to 18 min.", "PBE+U single point, 2 runs (80 atoms, 9 k-points, spin-polarised, light settings): 27 to 28 s each on 4 vCPUs (AMD EPYC).", "PBE+U search for the lowest filling of the orbitals, 2 runs (80 atoms, 9 k-points, spin-polarised, light settings): 58 s to 3.5 min each on 4 vCPUs.", "PBE+U relaxation, 2 runs (80 atoms, 3×3×3 k-mesh, spin-polarised): 54 s (6 steps) and 2.2 min (7 steps) on 16 vCPUs.", "PBE+U single point with band energies, 3 runs (80 atoms, 75 k-points, spin-polarised): from 99 s (bands at 26 k-points) to 3.5 min (bands at 42 k-points) on 16 vCPUs, summing to 7.0 min.", "Together these used 7.9 vCPU-hours."]}}